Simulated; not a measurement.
{"formula": "HgZnNi2F8", "space_group": "Cmmm", "property": "magnetic ground state among collinear orders", "method": {"name": "r²SCAN+U (U = 2.4 eV on Ni)", "program": "dft", "known_error": "On oxides and halides with a U in our tests, it told rightly whether a magnet has a net moment or is an antiferromagnet in 158 of 184, missed measured ordered moments by 0.3 μB on average, and gave an order to 10 of 11 that really have none. Its competing phases and elements may have used any of our builds. Put on one zero, their energies agreed within 0.13 meV per atom in nine of ten, but about one magnetic run in fifty ended in another state."}, "notes": ["The moments are spins alone, and a site's is that within a sphere whose radius is about 0.4 of its atom's shortest bond.", "A label such as F2 counts that element's sites, in the structure's order.", "The values with spin–orbit coupling rest on a further run, with no atom moved and the spins started along c. All the others leave it out.", "In our tests on five chlorides and bromides, the gap in r²SCAN with a U was up to 1.5 eV too narrow. We have tested no fluoride, whose gap may be several eV too narrow."], "caution": "Some of these results are doubtful; see the notes after them.", "structure": {"cell": {"a": 6.785, "b": 6.874, "c": 6.454}, "sites": [["Hg", "2a", 0, 0, 0], ["Zn", "2d", 0, 0, 0.5], ["Ni", "4l", 0, 0.5, 0.261], ["F", "4i", 0, 0.3261, 0], ["F", "4j", 0, 0.3052, 0.5], ["F", "8o", 0.208, 0, 0.2783]], "relaxed_in": "r²SCAN+U (U = 2.4 eV on Ni)", "starting_structure": "a calculated one from the Alexandria database"}, "values": {"magnetic_order": "antiferromagnetic", "kind_of_order_is_decided_in_this_method": true, "net_moment_μB_per_formula_unit": 0.0, "site_moments_μB": {"Ni": [1.75, -1.75], "F2": [0.06, -0.06]}, "with_spin_orbit": {"sizes_of_spin_moments_μB": {"Ni": 1.75}}, "without_it_on_the_same_k_points": {"sizes_of_spin_moments_μB": {"Ni": 1.75}}, "list_of_orders": [{"order": "the ground state's order (spins opposed in none of the Ni–Ni pairs at 3.09 Å, all at 3.37 Å and half at 4.83 Å)", "energy_meV_per_magnetic_atom": -5.8}, {"order": "spins opposed in none of the Ni–Ni pairs at 3.09 Å, all at 3.37 Å and all at 4.83 Å", "energy_meV_per_magnetic_atom": -5.4}, {"order": "spins opposed in all of the Ni–Ni pairs at 3.09 Å, all at 3.37 Å and half at 4.83 Å", "energy_meV_per_magnetic_atom": -5.1}, {"order": "spins opposed in none of the Ni–Ni pairs at 3.09 Å, all at 3.37 Å and none at 4.83 Å", "energy_meV_per_magnetic_atom": -4.8}, {"order": "parallel spins", "energy_meV_per_magnetic_atom": 0}]}, "ground_state": {"method": "r²SCAN+U", "program": "dft", "energy_above_hull_meV_per_atom": 44}, "notes_on_the_results": {"notes": ["By their coarse meshes of k-points, the list's energies can be several meV off.", "Spins are parallel out to 3.09 Å, and opposed in all of the Ni–Ni pairs at 3.37 Å and in half at 4.83 Å. The spins form (111) layers 1.9 to 2.0 Å apart, two up and two down.", "This is the lowest state found from 13 collinear starts. The list's distances and energies, per Ni, are from rougher runs with fewer k-points, on the structure relaxed from parallel spins. With the full k-points, and relaxed only where that promised a gain, this state lies 5.8 meV per Ni below parallel spins. Relaxing this order promised next to no gain, so its structure is the one to which the parallel start relaxed. The list leaves out further states, from −4.8 up."]}}